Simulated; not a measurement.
{"formula": "K3Li3As2", "space_group": "R-3m", "property": "Bader charges", "method": {"name": "r²SCAN+rVV10, with Bader's analysis of the density", "program": "our DFT code", "known_error": "In our tests on over 100 crystals, our DFT code's and VASP's mean charges of an element differed by 0.01 e in the median, and by about 0.3 e at most, in perchlorates, where our DFT code's match a calculation with all the electrons."}, "notes": ["A Bader charge is not an oxidation state: in a salt it's usually smaller, and in an alloy it also counts how the atoms share the space.", "Our own script averages the atoms' charges, and gives any maximum of the density on a bond between two like atoms of a non-metal or metalloid to those atoms.", "The remaining notes are on the crystal's structure and ground state.", "The gap in r²SCAN+rVV10 is typically 20 to 30% too narrow, by our tests."], "structure": {"cell": {"a": 5.914, "c": 22.078}, "sites": [["K", "3a", 0, 0, 0], ["K", "6c", 0, 0, 0.3968], ["Li", "9d", 0.5, 0, 0.5], ["As", "6c", 0, 0, 0.2472]], "relaxed_in": "r²SCAN+rVV10", "starting_structure": "a calculated one, made by putting other elements into a structure from the Materials Project or the Crystallography Open Database and relaxing it with the learned potential PET-OMat"}, "values": {"mean_charges_e": {"K": 0.74, "Li": 0.84, "As": -2.38}, "mean_basin_volumes_Å3": {"K": 24.6, "Li": 4.7, "As": 67.5}}, "ground_state": {"method": "r²SCAN+rVV10", "program": "our DFT code", "energy_above_hull_meV_per_atom": 37, "magnetic_order": "none"}, "run_times": {"this_property": ["Our DFT code, r²SCAN+rVV10 single point with Bader charges (8 atoms, 196 k-points): 17 s on 4 vCPUs (Intel Xeon)."]}}